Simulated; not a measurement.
{"formula": "TiPt", "space_group": "Pmma", "property": "plasma frequency and Fermi velocity", "method": {"name": "r²SCAN", "program": "The DFT code and BoltzTraP2 26.3.1", "known_error": "In our tests on 28 metals, its plasma frequencies missed the measured ones by 13% in the median and were mostly too high, most of all in the magnets Fe and FeSn, at 1.7 and 2.6 times the measured."}, "notes": ["BoltzTraP2 interpolated the bands from 720 irreducible k-points. The sums over the Fermi surface are at 300 K, without spin–orbit coupling. The plasma frequency is Drude's, unscreened. All electrons are taken to have one mean free path λ, which isn't calculated. Correlations that make electrons heavier are left out.", "These are the figures of the magnetic order that is given, and can change much with that order.", "The remaining notes are on the crystal's structure and ground state.", "A real form can lie above another if it is made at high pressure or temperature. DFT can also misrank two forms, as r²SCAN puts rutile above anatase, and hcp Co above bcc."], "caution": "The crystal's structure or ground state is in some doubt; see the notes after the results.", "values": {"plasma_frequency_eV": 4.05, "rms_fermi_velocity_1e5_m_per_s": 3.64, "resistivity_times_mean_free_path_1e-16_ohm_m2": 12.5, "lowest_plasma_frequency_eV": 3.23, "highest_plasma_frequency_eV": 4.92, "resistivity_times_mean_free_path_along_best_axis_1e-16_ohm_m2": 8.57, "resistivity_times_mean_free_path_along_worst_axis_1e-16_ohm_m2": 18.4}, "structure": {"cell": {"a": 4.594, "b": 2.774, "c": 4.854}, "sites": [["Ti", "2e", 0.25, 0, 0.1992], ["Pt", "2f", 0.25, 0.5, 0.687]], "relaxed_in": "r²SCAN", "starting_structure": "a calculated one from the Materials Project"}, "ground_state": {"method": "r²SCAN", "program": "dft", "energy_above_hull_meV_per_atom": 7, "magnetic_order": "antiferromagnetic", "kind_of_order_is_decided_in_this_method": false}, "notes_on_the_results": {"notes": ["The plasma frequency is 4.92 eV along b, 3.80 along c and 3.23 along a, with a root mean square of 4.05.", "The resistivity times λ is 8.57 × 10⁻¹⁶ Ω m² along b, 14.3 along c and 18.4 along a, with a harmonic mean of 12.5.", "The remaining notes are on the crystal's structure and ground state.", "The crystal lies 7 meV per atom above another structure of this formula, one built by analogy in space group P2_1/m.", "The magnetic order is undecided, since the lowest states are too close to rank with confidence. DFT often gives a metal weak moments that the real one lacks, so this one's may not be real."]}, "run_times": {"this_property": ["r²SCAN single point with band energies, 6 runs (8 atoms, 1,700 k-points, spin-polarised): from 37 s (bands at 114 k-points) to 70 s (bands at 320 k-points) on 16 vCPUs, summing to 5.4 min.", "BoltzTraP2, band interpolation and Boltzmann transport, 3 runs (8 atoms): from 8 s (22 bands, 114 irreducible k-points) to 14 s (26 bands, 720 irreducible k-points) on 4 vCPUs (AMD EPYC), summing to 35 s.", "Together these used 88 vCPU-minutes."]}}